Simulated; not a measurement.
{"formula": "MgO", "space_group": "P6_3/mmc", "property": "relaxed structure and formation energy", "method": {"name": "r²SCAN", "program": "dft", "known_error": "On oxides and halides in our tests, it missed measured formation enthalpies by 0.07 eV per atom and volumes by 1% on average. Its competing phases and elements may have used any of our builds. Put on one zero, their energies agreed within 0.13 meV per atom in nine of ten, but about one magnetic run in fifty ended in another state."}, "notes": ["A learned potential took the relaxation's first steps, and DFT finished it. No distortion of lower symmetry was looked for, except any that an order of spins or orbitals brings, so the crystal may be unstable against one.", "The hull is built from a list of measured and predicted phases of these elements, in the same method. Most of those were relaxed by a learned potential and then loosely by DFT, which in a few left the potential's cell as it was.", "The formation energy is relative to hcp Mg and O₂ molecules.", "The relaxed crystal is itself among the listed phases, one from the Materials Project.", "The gap in r²SCAN is typically 20 to 30% too narrow, by our tests."], "structure": {"cell": {"a": 3.484, "c": 4.186}, "sites": [["Mg", "2c", "1/3", "2/3", 0.25], ["O", "2d", "1/3", "2/3", 0.75]], "relaxed_in": "r²SCAN", "before_relaxation": {"source": "a calculated one from the Open Quantum Materials Database", "space_group": "P6_3/mmc", "cell": {"a": 3.481, "c": 4.188}, "sites": [["Mg", "2c", "1/3", "2/3", 0.25], ["O", "2d", "1/3", "2/3", 0.75]]}}, "values": {"formation_energy_eV_per_atom": -2.911, "energy_above_hull_meV_per_atom": 62, "cohesive_energy_eV_per_atom": 5.19, "band_gap_eV": 4.09, "gap_is_direct": true, "least_direct_gap_eV": 4.09, "density_g_per_cm3": 3.04, "volume_Å3_per_atom": 11.0, "magnetic_order": "none", "dimensions_of_bonding": 3, "is_polar": false, "nearest_neighbours_Å": {"Mg–O": 2.01}, "neighbours": {"Mg": "5 O (3 at 2.01 and 2 at 2.09 Å) [MgO₅ trigonal bipyramid]", "O": "5 Mg (3 at 2.01 and 2 at 2.09 Å)"}, "shortest_distances_of_other_pairs_Å": {"Mg–Mg": 2.9}, "lowest_mixture_of_other_formulas": [{"formula": "MgO2", "space_group": "Pa-3", "share_of_atoms": 0.75, "formation_energy_eV_per_atom": -1.87, "structure_is_from": "the Materials Project"}, {"formula": "Mg", "share_of_atoms": 0.25}], "energy_above_that_mixture_meV_per_atom": -1508}, "measured": ["Measured on MgO (Fm-3m): band gap 7.8 eV.", "Measured on MgO (rocksalt, Fm-3m): band gap 7.5 eV (approximate value).", "Measured on MgO (Fm-3m): band gap 7.8 eV (direct).", "Measured on MgO (rock-salt, Fm-3m): band gap 7.8 eV (approximate).", "Measured on MgO (Fm-3m): cohesive energy 1000 kJ/mol (not a direct heat of vaporisation).", "Measured on MgO (Fm-3m): cohesive energy 1013 kJ/mol (sum over several changes of state).", "Measured on MgO (Fm-3m): cohesive energy 239 kcal/mol.", "Measured on MgO (magnesia, Fm-3m): density 3.58 g/cm³.", "Measured on MgO (periclase, cubic, Fm-3m): density 3.6 g/cm³.", "Measured on MgO (Fm-3m): formation enthalpy -601.6 kJ/mol (298 K, microcrystal).", "Measured on MgO (Fm-3m): formation enthalpy -601.6 kJ/mol.", "Measured on MgO (periclase, Fm-3m): formation enthalpy -601.2 kJ/mol, or -3.1157 eV/atom (298 K).", "Measured on MgO (Fm-3m): volume 9.34 Å³/atom (296 K, diffraction).", "Measured on MgO (Fm-3m): volume 9.35 Å³/atom (300 K, diffraction)."], "notes_on_the_results": {"notes": ["Through its 5 O, Mg shares edges with 6 Mg, and corners with 8 Mg (Mg–O–Mg 120 to 180°).", "The crystal lies 62 meV per atom above another structure of this formula, a measured one (COD 9006768) in space group Fm-3m. That structure has a formation energy of −2.973 eV per atom and 9.3 Å³ per atom, and is listed with 2 atoms in its primitive cell. On its own mesh of k-points, that structure's gap is 5.7 eV in r²SCAN.", "No moments survive from a start with parallel spins.", "The band gap is direct, at Γ."]}, "run_times": {"relaxation_and_ground_state": ["The learned potential PET-MAD, first guess at the structure, which DFT may not use (4 atoms): 10 s on 4 vCPUs (Intel Xeon).", "r²SCAN single point, 2 runs (4 atoms): 5 s (294 k-points, spin-polarised) and 5 s (1,089 k-points) on 4 vCPUs (AMD EPYC).", "r²SCAN relaxation (4 atoms, 294 k-points, 4 steps): 6 s on 4 vCPUs (AMD EPYC).", "r²SCAN single point with band energies, 2 runs (4 atoms, 294 k-points): 5 s (bands at 114 k-points) and 5 s (bands at 3 k-points) on 4 vCPUs (AMD EPYC).", "Together these used 2.4 vCPU-minutes."]}}